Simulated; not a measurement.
{"material": "amorphous Si₀.₆Al₀.₄O₁.₁N₀.₄₇ on 4H-SiC", "family": "amorphous insulators on GaN and silicon carbide", "design": {"channel": "4H-SiC", "host": "Si", "guest": "Al", "share": 0.4, "nitrogen": 0.3}, "what": "one periodic stack of amorphous Si₀.₆Al₀.₄O₁.₁N₀.₄₇ and 4H-SiC(0001), with two interfaces", "formula": "Al18C120H24N24O57Si147", "method": "Quenched from the melt with the learned potential PET-MAD, and partly relaxed in r²SCAN with the channel's inner planes held. The barriers use this stack's line-up, HSE06 edges for the channel, and dielectric-dependent PBE0 edges for the vibrating glass. The channel is two mirrored halves, whose backs are capped with hydrogen and face each other across a gap.", "check_against_measurements": {"summary": "Barriers for holes were compared with 18 photoemission values from three groups, mostly of simple oxides on GaN. A change of insulator within one group's values was 0.63 eV off, against 1.03 eV for predicting no change, but among the metal oxides alone it was hardly better than predicting no change. Barriers for electrons failed the same check (1.6 eV off, no better than no change), and oxynitrides, the interface's own dipole and the other properties are unchecked.", "properties": {"barrier for holes": {"bar": "missed, with an error in a change of 0.63 eV, where 0.5 was allowed and predicting no change gives 1.03", "least_change_taken_as_resolved": "0.65 eV"}}, "failed": {"barrier for electrons": "an error in a change of 1.63 eV, against a bar of 0.50 and 1.60 for predicting no change"}}, "known_limit": "Against 12 measured cases on GaN and SiC, ten of this method's conduction edges were within about 0.8 eV, as often high as low. MgO's was about 3 eV too low, and that of an oxide of Al and Ti 1.5 eV too high. So a change in the barrier for electrons between insulators was no better than predicting none.", "caveats": ["By our own rule, a cell is partly crystallised if its cations' strongest Bragg peak is over half a perfect crystal's. Glassy ones have 0.15 to 0.4 of it, and some lie between.", "The hybrid's gaps of these glasses can miss those of real films by about 2 eV either way. Silica's is 9.9 eV against a measured 8.9 (Afanas'ev and Stesmans, 2000), and MgO's barriers on GaN are 2.3 eV for holes and 0.1 for electrons, against a measured 1.2 and 2.8 (Supardan and colleagues, 2019)."], "against_photoemission": "This very pair wasn't compared. In the check's SiO₂ on 4H-SiC, the insulator's conduction edge over the channel's valence edge is 0.13 eV above one group's measured value, and the barrier for holes is 0.88 eV above one group's measured value. Nitrogen moves the valence edge, and this design may miss by another amount.", "quench_ps": 13.8, "partly_crystallised": false, "strongest_bragg_peak_of_the_cations": 0.231, "barriers_ev": {"electrons": 2.718, "holes": 0.427}, "r2scan_gap_at_one_k_point_ev": 1.218, "largest_force_left_ev_angstrom": 0.111, "structure_from_learned_potential": {"lattice_angstrom": [[9.228, 5.328, 0.0], [-9.228, 5.328, 0.0], [0.0, 0.0, 45.187]], "sites_fractional": [["Si", 0.0025, 0.5034, 0.6055], ["Si", 0.1691, 0.8434, 0.6071], ["Si", 0.9956, 0.0041, 0.6063], ["Si", 0.1588, 0.3315, 0.6045], ["Si", 0.3286, 0.6669, 0.609], ["Si", 0.3337, 0.1728, 0.6096], ["Si", 0.496, 0.4967, 0.6075], ["Si", 0.6668, 0.8307, 0.6063], ["Si", 0.5011, 0.001, 0.6052], ["Si", 0.6664, 0.3321, 0.6052], ["Si", 0.833, 0.6665, 0.6092], ["Si", 0.8283, 0.1648, 0.6049], ["C", 0.167, 0.6726, 0.5927], ["C", 0.3354, 0.0071, 0.5936], ["C", 0.1661, 0.1672, 0.593], ["C", 0.3301, 0.5004, 0.5937], ["C", 0.4972, 0.8308, 0.5938], ["C", 0.4987, 0.3334, 0.5932], ["C", 0.6651, 0.6622, 0.5938], ["C", 0.83, 0.9996, 0.5915], ["C", 0.6649, 0.1661, 0.591], ["C", 0.8337, 0.5021, 0.5935], ["C", 0.9964, 0.8355, 0.594], ["C", 0.9946, 0.334, 0.5912], ["Si", 0.1672, 0.6681, 0.551], ["Si", 0.3336, 0.0018, 0.5511], ["Si", 0.167, 0.1665, 0.5509], ["Si", 0.333, 0.5006, 0.5512], ["Si", 0.4989, 0.8323, 0.5512], ["Si", 0.4991, 0.3328, 0.551], ["Si", 0.6667, 0.6653, 0.5513], ["Si", 0.8328, 0.9999, 0.5502], ["Si", 0.6665, 0.1664, 0.5499], ["Si", 0.8336, 0.501, 0.551], ["Si", 0.9988, 0.8333, 0.5514], ["Si", 0.9989, 0.3336, 0.55], ["C", 0.1667, 0.5, 0.5369], ["C", 0.3333, 0.8333, 0.5369], ["C", 0.1667, 1.0, 0.5369], ["C", 0.3333, 0.3333, 0.5369], ["C", 0.5, 0.6667, 0.5369], ["C", 0.5, 0.1667, 0.5369], ["C", 0.6667, 0.5, 0.5369], ["C", 0.8333, 0.8333, 0.5369], ["C", 0.6667, 1.0, 0.5369], ["C", 0.8333, 0.3333, 0.5369], ["C", 0.0, 0.6667, 0.5369], ["C", 0.0, 0.1667, 0.5369], ["Si", 0.1667, 0.5, 0.495], ["Si", 0.3333, 0.8333, 0.495], ["Si", 0.1667, 1.0, 0.495], ["Si", 0.3333, 0.3333, 0.495], ["Si", 0.5, 0.6667, 0.495], ["Si", 0.5, 0.1667, 0.495], ["Si", 0.6667, 0.5, 0.495], ["Si", 0.8333, 0.8333, 0.495], ["Si", 0.6667, 1.0, 0.495], ["Si", 0.8333, 0.3333, 0.495], ["Si", 0.0, 0.6667, 0.495], ["Si", 0.0, 0.1667, 0.495], ["C", 0.1667, 0.6667, 0.4811], ["C", 0.3333, 0.0, 0.4811], ["C", 0.1667, 0.1667, 0.4811], ["C", 0.3333, 0.5, 0.4811], ["C", 0.5, 0.8333, 0.4811], ["C", 0.5, 0.3333, 0.4811], ["C", 0.6667, 0.6667, 0.4811], ["C", 0.8333, 0.0, 0.4811], ["C", 0.6667, 0.1667, 0.4811], ["C", 0.8333, 0.5, 0.4811], ["C", 0.0, 0.8333, 0.4811], ["C", 0.0, 0.3333, 0.4811], ["Si", 0.1667, 0.6667, 0.4393], ["Si", 0.3333, 0.0, 0.4393], ["Si", 0.1667, 0.1667, 0.4393], ["Si", 0.3333, 0.5, 0.4393], ["Si", 0.5, 0.8333, 0.4393], ["Si", 0.5, 0.3333, 0.4393], ["Si", 0.6667, 0.6667, 0.4393], ["Si", 0.8333, 0.0, 0.4393], ["Si", 0.6667, 0.1667, 0.4393], ["Si", 0.8333, 0.5, 0.4393], ["Si", 0.0, 0.8333, 0.4393], ["Si", 0.0, 0.3333, 0.4393], ["C", 1.0, 0.5, 0.4255], ["C", 0.1667, 0.8333, 0.4255], ["C", 0.0, 0.0, 0.4255], ["C", 0.1667, 0.3333, 0.4255], ["C", 0.3333, 0.6667, 0.4255], ["C", 0.3333, 0.1667, 0.4255], ["C", 0.5, 0.5, 0.4255], ["C", 0.6667, 0.8333, 0.4255], ["C", 0.5, 1.0, 0.4255], ["C", 0.6667, 0.3333, 0.4255], ["C", 0.8333, 0.6667, 0.4255], ["C", 0.8333, 0.1667, 0.4255], ["Si", 1.0, 0.5, 0.3836], ["Si", 0.1667, 0.8333, 0.3836], ["Si", 0.0, 0.0, 0.3836], ["Si", 0.1667, 0.3333, 0.3836], ["Si", 0.3333, 0.6667, 0.3836], ["Si", 0.3333, 0.1667, 0.3836], ["Si", 0.5, 0.5, 0.3836], ["Si", 0.6667, 0.8333, 0.3836], ["Si", 0.5, 1.0, 0.3836], ["Si", 0.6667, 0.3333, 0.3836], ["Si", 0.8333, 0.6667, 0.3836], ["Si", 0.8333, 0.1667, 0.3836], ["C", 0.1667, 0.6667, 0.3696], ["C", 0.3333, 0.0, 0.3696], ["C", 0.1667, 0.1667, 0.3696], ["C", 0.3333, 0.5, 0.3696], ["C", 0.5, 0.8333, 0.3696], ["C", 0.5, 0.3333, 0.3696], ["C", 0.6667, 0.6667, 0.3696], ["C", 0.8333, 0.0, 0.3696], ["C", 0.6667, 0.1667, 0.3696], ["C", 0.8333, 0.5, 0.3696], ["C", 0.0, 0.8333, 0.3696], ["C", 0.0, 0.3333, 0.3696], ["H", 0.1667, 0.6667, 0.3459], ["H", 0.3333, 0.0, 0.3459], ["H", 0.1667, 0.1667, 0.3459], ["H", 0.3333, 0.5, 0.3459], ["H", 0.5, 0.8333, 0.3459], ["H", 0.5, 0.3333, 0.3459], ["H", 0.6667, 0.6667, 0.3459], ["H", 0.8333, 0.0, 0.3459], ["H", 0.6667, 0.1667, 0.3459], ["H", 0.8333, 0.5, 0.3459], ["H", 0.0, 0.8333, 0.3459], ["H", 0.0, 0.3333, 0.3459], ["Si", 0.0095, 0.5032, 0.0028], ["Si", 0.1761, 0.8419, 0.9986], ["Si", 0.0002, 0.0039, 0.0003], ["Si", 0.1634, 0.3314, 0.9998], ["Si", 0.3377, 0.6719, 0.0013], ["Si", 0.3335, 0.167, 0.9985], ["Si", 0.4977, 0.4981, 0.999], ["Si", 0.663, 0.8333, 0.0002], ["Si", 0.501, 0.0091, 0.0017], ["Si", 0.673, 0.3441, 0.9995], ["Si", 0.8349, 0.6747, 0.0023], ["Si", 0.8343, 0.1711, 0.0015], ["C", 0.1713, 0.6725, 0.014], ["C", 0.3339, 0.0048, 0.0152], ["C", 0.168, 0.1697, 0.0132], ["C", 0.3315, 0.5002, 0.0128], ["C", 0.5011, 0.8384, 0.0142], ["C", 0.5019, 0.3348, 0.0129], ["C", 0.664, 0.6665, 0.0144], ["C", 0.8315, 0.0011, 0.0137], ["C", 0.6703, 0.175, 0.0138], ["C", 0.8407, 0.5074, 0.0135], ["C", 0.0046, 0.8386, 0.0132], ["C", 0.0021, 0.3344, 0.0154], ["Si", 0.1678, 0.6683, 0.0561], ["Si", 0.3329, 0.0009, 0.0561], ["Si", 0.1671, 0.1673, 0.0556], ["Si", 0.3328, 0.4995, 0.0556], ["Si", 0.5001, 0.8342, 0.0561], ["Si", 0.5002, 0.3331, 0.0552], ["Si", 0.6658, 0.6663, 0.056], ["Si", 0.8328, 0.9999, 0.0558], ["Si", 0.667, 0.1684, 0.0559], ["Si", 0.8344, 0.5011, 0.0561], ["Si", 0.0014, 0.8346, 0.0557], ["Si", 0.0007, 0.3333, 0.0567], ["C", 0.1667, 0.5, 0.0695], ["C", 0.3333, 0.8333, 0.0695], ["C", 0.1667, 1.0, 0.0695], ["C", 0.3333, 0.3333, 0.0695], ["C", 0.5, 0.6667, 0.0695], ["C", 0.5, 0.1667, 0.0695], ["C", 0.6667, 0.5, 0.0695], ["C", 0.8333, 0.8333, 0.0695], ["C", 0.6667, 1.0, 0.0695], ["C", 0.8333, 0.3333, 0.0695], ["C", 0.0, 0.6667, 0.0695], ["C", 0.0, 0.1667, 0.0695], ["Si", 0.1667, 0.5, 0.1114], ["Si", 0.3333, 0.8333, 0.1114], ["Si", 0.1667, 1.0, 0.1114], ["Si", 0.3333, 0.3333, 0.1114], ["Si", 0.5, 0.6667, 0.1114], ["Si", 0.5, 0.1667, 0.1114], ["Si", 0.6667, 0.5, 0.1114], ["Si", 0.8333, 0.8333, 0.1114], ["Si", 0.6667, 1.0, 0.1114], ["Si", 0.8333, 0.3333, 0.1114], ["Si", 0.0, 0.6667, 0.1114], ["Si", 0.0, 0.1667, 0.1114], ["C", 0.1667, 0.6667, 0.1254], ["C", 0.3333, 0.0, 0.1254], ["C", 0.1667, 0.1667, 0.1254], ["C", 0.3333, 0.5, 0.1254], ["C", 0.5, 0.8333, 0.1254], ["C", 0.5, 0.3333, 0.1254], ["C", 0.6667, 0.6667, 0.1254], ["C", 0.8333, 0.0, 0.1254], ["C", 0.6667, 0.1667, 0.1254], ["C", 0.8333, 0.5, 0.1254], ["C", 0.0, 0.8333, 0.1254], ["C", 0.0, 0.3333, 0.1254], ["Si", 0.1667, 0.6667, 0.1672], ["Si", 0.3333, 0.0, 0.1672], ["Si", 0.1667, 0.1667, 0.1672], ["Si", 0.3333, 0.5, 0.1672], ["Si", 0.5, 0.8333, 0.1672], ["Si", 0.5, 0.3333, 0.1672], ["Si", 0.6667, 0.6667, 0.1672], ["Si", 0.8333, 0.0, 0.1672], ["Si", 0.6667, 0.1667, 0.1672], ["Si", 0.8333, 0.5, 0.1672], ["Si", 0.0, 0.8333, 0.1672], ["Si", 0.0, 0.3333, 0.1672], ["C", 1.0, 0.5, 0.181], ["C", 0.1667, 0.8333, 0.181], ["C", 0.0, 0.0, 0.181], ["C", 0.1667, 0.3333, 0.181], ["C", 0.3333, 0.6667, 0.181], ["C", 0.3333, 0.1667, 0.181], ["C", 0.5, 0.5, 0.181], ["C", 0.6667, 0.8333, 0.181], ["C", 0.5, 1.0, 0.181], ["C", 0.6667, 0.3333, 0.181], ["C", 0.8333, 0.6667, 0.181], ["C", 0.8333, 0.1667, 0.181], ["Si", 1.0, 0.5, 0.2229], ["Si", 0.1667, 0.8333, 0.2229], ["Si", 0.0, 0.0, 0.2229], ["Si", 0.1667, 0.3333, 0.2229], ["Si", 0.3333, 0.6667, 0.2229], ["Si", 0.3333, 0.1667, 0.2229], ["Si", 0.5, 0.5, 0.2229], ["Si", 0.6667, 0.8333, 0.2229], ["Si", 0.5, 1.0, 0.2229], ["Si", 0.6667, 0.3333, 0.2229], ["Si", 0.8333, 0.6667, 0.2229], ["Si", 0.8333, 0.1667, 0.2229], ["C", 0.1667, 0.6667, 0.2368], ["C", 0.3333, 0.0, 0.2368], ["C", 0.1667, 0.1667, 0.2368], ["C", 0.3333, 0.5, 0.2368], ["C", 0.5, 0.8333, 0.2368], ["C", 0.5, 0.3333, 0.2368], ["C", 0.6667, 0.6667, 0.2368], ["C", 0.8333, 0.0, 0.2368], ["C", 0.6667, 0.1667, 0.2368], ["C", 0.8333, 0.5, 0.2368], ["C", 0.0, 0.8333, 0.2368], ["C", 0.0, 0.3333, 0.2368], ["H", 0.1667, 0.6667, 0.2605], ["H", 0.3333, 0.0, 0.2605], ["H", 0.1667, 0.1667, 0.2605], ["H", 0.3333, 0.5, 0.2605], ["H", 0.5, 0.8333, 0.2605], ["H", 0.5, 0.3333, 0.2605], ["H", 0.6667, 0.6667, 0.2605], ["H", 0.8333, 0.0, 0.2605], ["H", 0.6667, 0.1667, 0.2605], ["H", 0.8333, 0.5, 0.2605], ["H", 0.0, 0.8333, 0.2605], ["H", 0.0, 0.3333, 0.2605], ["O", 0.8496, 0.8685, 0.9096], ["Si", 0.4055, 0.4006, 0.7862], ["O", 0.4563, 0.624, 0.9162], ["O", 0.9926, 0.9158, 0.8602], ["Si", 0.2533, 0.0083, 0.6681], ["Al", 0.529, 0.9007, 0.8319], ["Si", 0.2594, 0.1399, 0.8218], ["N", 0.2077, 0.8472, 0.9611], ["Si", 0.9943, 0.9865, 0.8916], ["N", 0.511, 0.9394, 0.7439], ["N", 0.1261, 0.324, 0.6419], ["Si", 0.9739, 0.5757, 0.7849], ["O", 0.7171, 0.068, 0.9018], ["Si", 0.8744, 0.2003, 0.8888], ["O", 0.8544, 0.6622, 0.6463], ["O", 0.1344, 0.0209, 0.9118], ["Si", 0.9834, 0.285, 0.7168], ["Al", 0.0316, 0.6794, 0.6591], ["Al", 0.2559, 0.5175, 0.7168], ["Si", 0.5336, 0.9969, 0.8959], ["O", 0.5159, 0.5087, 0.8137], ["N", 0.6541, 0.8193, 0.9622], ["O", 0.7009, 0.3886, 0.9635], ["N", 0.3192, 0.1469, 0.9608], ["N", 0.8201, 0.2155, 0.7341], ["O", 0.3829, 0.1214, 0.8389], ["O", 0.992, 0.6796, 0.6954], ["O", 0.346, 0.6791, 0.9636], ["Si", 0.1741, 0.4835, 0.6609], ["Al", 0.0126, 0.0016, 0.7121], ["O", 0.5114, 0.7213, 0.8283], ["O", 0.8547, 0.855, 0.6942], ["N", 0.3114, 0.6569, 0.6476], ["O", 0.4276, 0.919, 0.8047], ["N", 0.2893, 0.9619, 0.7593], ["N", 0.9462, 0.3486, 0.9141], ["O", 0.2927, 0.4417, 0.6821], ["Al", 0.1994, 0.3057, 0.877], ["N", 0.8891, 0.2773, 0.8534], ["O", 0.067, 0.4339, 0.6916], ["N", 0.1187, 0.9833, 0.8075], ["N", 0.3299, 0.1805, 0.6494], ["Si", 0.9542, 0.9306, 0.8252], ["N", 0.1252, 0.3671, 0.7411], ["Al", 0.7515, 0.9109, 0.6737], ["O", 0.4564, 0.5939, 0.7274], ["Si", 0.789, 0.2733, 0.7674], ["Al", 0.4951, 0.7785, 0.7247], ["Al", 0.405, 0.8188, 0.6741], ["N", 0.3061, 0.7099, 0.7106], ["O", 0.9865, 0.9994, 0.9641], ["N", 0.1711, 0.63, 0.906], ["O", 0.9835, 0.0301, 0.6426], ["O", 0.1149, 0.5577, 0.7788], ["Si", 0.6501, 0.6799, 0.8277], ["N", 0.599, 0.8956, 0.6932], ["O", 0.5299, 0.3424, 0.8787], ["O", 0.348, 0.2342, 0.793], ["Si", 0.7742, 0.5361, 0.9437], ["Si", 0.3548, 0.0138, 0.9473], ["O", 0.6916, 0.5803, 0.713], ["O", 0.6546, 0.63, 0.8613], ["O", 0.4776, 0.8578, 0.9217], ["O", 0.026, 0.5199, 0.6425], ["Al", 0.1908, 0.1659, 0.9357], ["O", 0.4499, 0.3545, 0.7001], ["O", 0.6611, 0.5284, 0.9187], ["Al", 0.3136, 0.878, 0.7257], ["Si", 0.9864, 0.5224, 0.9019], ["Al", 0.4667, 0.4642, 0.9248], ["Si", 0.8654, 0.1636, 0.8225], ["O", 0.2368, 0.2455, 0.8448], ["N", 0.8638, 0.5039, 0.8764], ["O", 0.1314, 0.3085, 0.9615], ["O", 0.6752, 0.3389, 0.8349], ["O", 0.9416, 0.5364, 0.8202], ["N", 0.2675, 0.4373, 0.7946], ["Si", 0.9915, 0.3309, 0.9486], ["Si", 0.5322, 0.2285, 0.8553], ["O", 0.8205, 0.6834, 0.9647], ["O", 0.4546, 0.8494, 0.8702], ["N", 0.0117, 0.1593, 0.8914], ["N", 0.1708, 0.8586, 0.6447], ["O", 0.4964, 0.0291, 0.9664], ["Si", 0.9831, 0.1727, 0.6575], ["Si", 0.1174, 0.9168, 0.772], ["O", 0.6796, 0.8206, 0.6414], ["O", 0.4853, 0.4887, 0.9634], ["O", 0.2957, 0.3262, 0.9125], ["O", 0.5036, 0.4288, 0.7573], ["Al", 0.8342, 0.6814, 0.6906], ["N", 0.8191, 0.1573, 0.6445], ["Si", 0.5307, 0.488, 0.7239], ["O", 0.9612, 0.0884, 0.8264], ["Al", 0.8307, 0.8579, 0.9464], ["O", 0.1629, 0.0256, 0.6938], ["O", 0.8339, 0.446, 0.7672], ["O", 0.3531, 0.9545, 0.688], ["Al", 0.651, 0.0671, 0.717], ["O", 0.8527, 0.2014, 0.9656], ["O", 0.5238, 0.0146, 0.642], ["Al", 0.1783, 0.68, 0.9443], ["Si", 0.4609, 0.0053, 0.7739], ["O", 0.29, 0.5072, 0.8649], ["O", 0.0471, 0.4961, 0.9659], ["O", 0.5726, 0.1158, 0.8692], ["Al", 0.6933, 0.5108, 0.8784], ["O", 0.9323, 0.587, 0.9305], ["N", 0.9235, 0.2747, 0.7915], ["O", 0.4175, 0.0398, 0.9139], ["O", 0.701, 0.0356, 0.8239], ["Al", 0.3447, 0.67, 0.8883], ["Si", 0.6666, 0.1692, 0.6562], ["Si", 0.3794, 0.3523, 0.668], ["O", 0.6404, 0.1779, 0.6899], ["Al", 0.3622, 0.5346, 0.828], ["O", 0.6149, 0.1712, 0.7762], ["Si", 0.1064, 0.3989, 0.7775], ["Si", 0.8475, 0.412, 0.8443], ["N", 0.9691, 0.1431, 0.6948], ["Si", 0.501, 0.7509, 0.942], ["O", 0.016, 0.737, 0.7754], ["O", 0.6703, 0.3102, 0.641], ["O", 0.4853, 0.4735, 0.6438], ["O", 0.034, 0.966, 0.7484], ["N", 0.8013, 0.7937, 0.8127]]}, "structure_after_r2scan": {"lattice_angstrom": [[9.228, 5.328, 0.0], [-9.228, 5.328, 0.0], [0.0, 0.0, 45.187]], "sites_fractional": [["Si", 0.0015, 0.5007, 0.6055], ["Si", 0.1691, 0.8406, 0.6068], ["Si", 0.9954, 0.0015, 0.6058], ["Si", 0.1589, 0.3288, 0.6044], ["Si", 0.3278, 0.6632, 0.609], ["Si", 0.3337, 0.1688, 0.6091], ["Si", 0.496, 0.4936, 0.6074], ["Si", 0.6678, 0.8297, 0.6064], ["Si", 0.5016, 0.9992, 0.6051], ["Si", 0.6665, 0.33, 0.6053], ["Si", 0.833, 0.6641, 0.6091], ["Si", 0.8289, 0.1639, 0.6046], ["C", 0.1668, 0.67, 0.5925], ["C", 0.3357, 0.0042, 0.5932], ["C", 0.1664, 0.165, 0.5927], ["C", 0.3305, 0.4979, 0.5935], ["C", 0.4975, 0.8289, 0.5939], ["C", 0.4991, 0.3312, 0.593], ["C", 0.6647, 0.6606, 0.594], ["C", 0.8301, 0.9981, 0.5912], ["C", 0.665, 0.1646, 0.5907], ["C", 0.8329, 0.4997, 0.5933], ["C", 0.9965, 0.8334, 0.5937], ["C", 0.9955, 0.3326, 0.591], ["Si", 0.1672, 0.6676, 0.5511], ["Si", 0.3337, 0.0013, 0.5511], ["Si", 0.1672, 0.1662, 0.5509], ["Si", 0.333, 0.5001, 0.5513], ["Si", 0.4989, 0.8318, 0.5514], ["Si", 0.4993, 0.3324, 0.5511], ["Si", 0.6666, 0.665, 0.5515], ["Si", 0.8326, 0.9996, 0.5503], ["Si", 0.6665, 0.1662, 0.5499], ["Si", 0.8333, 0.5004, 0.5511], ["Si", 0.9986, 0.8329, 0.5514], ["Si", 0.9988, 0.3333, 0.55], ["C", 0.1667, 0.5, 0.5369], ["C", 0.3333, 0.8333, 0.5369], ["C", 0.1667, 1.0, 0.5369], ["C", 0.3333, 0.3333, 0.5369], ["C", 0.5, 0.6667, 0.5369], ["C", 0.5, 0.1667, 0.5369], ["C", 0.6667, 0.5, 0.5369], ["C", 0.8333, 0.8333, 0.5369], ["C", 0.6667, 1.0, 0.5369], ["C", 0.8333, 0.3333, 0.5369], ["C", 0.0, 0.6667, 0.5369], ["C", 0.0, 0.1667, 0.5369], ["Si", 0.1667, 0.5, 0.495], ["Si", 0.3333, 0.8333, 0.495], ["Si", 0.1667, 1.0, 0.495], ["Si", 0.3333, 0.3333, 0.495], ["Si", 0.5, 0.6667, 0.495], ["Si", 0.5, 0.1667, 0.495], ["Si", 0.6667, 0.5, 0.495], ["Si", 0.8333, 0.8333, 0.495], ["Si", 0.6667, 1.0, 0.495], ["Si", 0.8333, 0.3333, 0.495], ["Si", 0.0, 0.6667, 0.495], ["Si", 0.0, 0.1667, 0.495], ["C", 0.1667, 0.6667, 0.4811], ["C", 0.3333, 0.0, 0.4811], ["C", 0.1667, 0.1667, 0.4811], ["C", 0.3333, 0.5, 0.4811], ["C", 0.5, 0.8333, 0.4811], ["C", 0.5, 0.3333, 0.4811], ["C", 0.6667, 0.6667, 0.4811], ["C", 0.8333, 0.0, 0.4811], ["C", 0.6667, 0.1667, 0.4811], ["C", 0.8333, 0.5, 0.4811], ["C", 0.0, 0.8333, 0.4811], ["C", 0.0, 0.3333, 0.4811], ["Si", 0.1667, 0.6667, 0.4393], ["Si", 0.3333, 0.0, 0.4393], ["Si", 0.1667, 0.1667, 0.4393], ["Si", 0.3333, 0.5, 0.4393], ["Si", 0.5, 0.8333, 0.4393], ["Si", 0.5, 0.3333, 0.4393], ["Si", 0.6667, 0.6667, 0.4393], ["Si", 0.8333, 0.0, 0.4393], ["Si", 0.6667, 0.1667, 0.4393], ["Si", 0.8333, 0.5, 0.4393], ["Si", 0.0, 0.8333, 0.4393], ["Si", 0.0, 0.3333, 0.4393], ["C", 1.0, 0.5, 0.4255], ["C", 0.1667, 0.8333, 0.4255], ["C", 0.0, 0.0, 0.4255], ["C", 0.1667, 0.3333, 0.4255], ["C", 0.3333, 0.6667, 0.4255], ["C", 0.3333, 0.1667, 0.4255], ["C", 0.5, 0.5, 0.4255], ["C", 0.6667, 0.8333, 0.4255], ["C", 0.5, 1.0, 0.4255], ["C", 0.6667, 0.3333, 0.4255], ["C", 0.8333, 0.6667, 0.4255], ["C", 0.8333, 0.1667, 0.4255], ["Si", 1.0, 0.5, 0.3836], ["Si", 0.1667, 0.8333, 0.3836], ["Si", 0.0, 0.0, 0.3836], ["Si", 0.1667, 0.3333, 0.3836], ["Si", 0.3333, 0.6667, 0.3836], ["Si", 0.3333, 0.1667, 0.3836], ["Si", 0.5, 0.5, 0.3836], ["Si", 0.6667, 0.8333, 0.3836], ["Si", 0.5, 1.0, 0.3836], ["Si", 0.6667, 0.3333, 0.3836], ["Si", 0.8333, 0.6667, 0.3836], ["Si", 0.8333, 0.1667, 0.3836], ["C", 0.1667, 0.6667, 0.3696], ["C", 0.3333, 0.0, 0.3696], ["C", 0.1667, 0.1667, 0.3696], ["C", 0.3333, 0.5, 0.3696], ["C", 0.5, 0.8333, 0.3696], ["C", 0.5, 0.3333, 0.3696], ["C", 0.6667, 0.6667, 0.3696], ["C", 0.8333, 0.0, 0.3696], ["C", 0.6667, 0.1667, 0.3696], ["C", 0.8333, 0.5, 0.3696], ["C", 0.0, 0.8333, 0.3696], ["C", 0.0, 0.3333, 0.3696], ["H", 0.1667, 0.6667, 0.3459], ["H", 0.3333, 0.0, 0.3459], ["H", 0.1667, 0.1667, 0.3459], ["H", 0.3333, 0.5, 0.3459], ["H", 0.5, 0.8333, 0.3459], ["H", 0.5, 0.3333, 0.3459], ["H", 0.6667, 0.6667, 0.3459], ["H", 0.8333, 0.0, 0.3459], ["H", 0.6667, 0.1667, 0.3459], ["H", 0.8333, 0.5, 0.3459], ["H", 0.0, 0.8333, 0.3459], ["H", 0.0, 0.3333, 0.3459], ["Si", 0.0086, 0.5004, 0.0023], ["Si", 0.1765, 0.8388, 0.9981], ["Si", 0.9996, 0.0013, 0.9998], ["Si", 0.1632, 0.3292, 0.9997], ["Si", 0.3375, 0.6689, 0.001], ["Si", 0.3327, 0.1637, 0.9979], ["Si", 0.4973, 0.4955, 0.9989], ["Si", 0.6631, 0.8308, 0.9998], ["Si", 0.501, 0.0075, 0.0013], ["Si", 0.672, 0.3405, 0.9994], ["Si", 0.8338, 0.6707, 0.0019], ["Si", 0.8341, 0.1691, 0.0013], ["C", 0.1708, 0.6695, 0.0138], ["C", 0.3337, 0.0024, 0.0151], ["C", 0.1676, 0.1672, 0.013], ["C", 0.3316, 0.4982, 0.0129], ["C", 0.5009, 0.8367, 0.0139], ["C", 0.5011, 0.3322, 0.0128], ["C", 0.6642, 0.6644, 0.0143], ["C", 0.8316, 0.9995, 0.0135], ["C", 0.6702, 0.1726, 0.0139], ["C", 0.8403, 0.5048, 0.0135], ["C", 0.004, 0.8357, 0.0128], ["C", 0.0018, 0.3326, 0.0154], ["Si", 0.1676, 0.6678, 0.0558], ["Si", 0.3328, 0.0005, 0.0559], ["Si", 0.167, 0.1668, 0.0553], ["Si", 0.3326, 0.499, 0.0554], ["Si", 0.5001, 0.8339, 0.0558], ["Si", 0.5, 0.3324, 0.055], ["Si", 0.6657, 0.6659, 0.0558], ["Si", 0.8327, 0.9996, 0.0555], ["Si", 0.6669, 0.168, 0.0557], ["Si", 0.8345, 0.5008, 0.0559], ["Si", 0.0014, 0.8341, 0.0553], ["Si", 0.0006, 0.333, 0.0565], ["C", 0.1667, 0.5, 0.0695], ["C", 0.3333, 0.8333, 0.0695], ["C", 0.1667, 1.0, 0.0695], ["C", 0.3333, 0.3333, 0.0695], ["C", 0.5, 0.6667, 0.0695], ["C", 0.5, 0.1667, 0.0695], ["C", 0.6667, 0.5, 0.0695], ["C", 0.8333, 0.8333, 0.0695], ["C", 0.6667, 1.0, 0.0695], ["C", 0.8333, 0.3333, 0.0695], ["C", 0.0, 0.6667, 0.0695], ["C", 0.0, 0.1667, 0.0695], ["Si", 0.1667, 0.5, 0.1114], ["Si", 0.3333, 0.8333, 0.1114], ["Si", 0.1667, 1.0, 0.1114], ["Si", 0.3333, 0.3333, 0.1114], ["Si", 0.5, 0.6667, 0.1114], ["Si", 0.5, 0.1667, 0.1114], ["Si", 0.6667, 0.5, 0.1114], ["Si", 0.8333, 0.8333, 0.1114], ["Si", 0.6667, 1.0, 0.1114], ["Si", 0.8333, 0.3333, 0.1114], ["Si", 0.0, 0.6667, 0.1114], ["Si", 0.0, 0.1667, 0.1114], ["C", 0.1667, 0.6667, 0.1254], ["C", 0.3333, 0.0, 0.1254], ["C", 0.1667, 0.1667, 0.1254], ["C", 0.3333, 0.5, 0.1254], ["C", 0.5, 0.8333, 0.1254], ["C", 0.5, 0.3333, 0.1254], ["C", 0.6667, 0.6667, 0.1254], ["C", 0.8333, 0.0, 0.1254], ["C", 0.6667, 0.1667, 0.1254], ["C", 0.8333, 0.5, 0.1254], ["C", 0.0, 0.8333, 0.1254], ["C", 0.0, 0.3333, 0.1254], ["Si", 0.1667, 0.6667, 0.1672], ["Si", 0.3333, 0.0, 0.1672], ["Si", 0.1667, 0.1667, 0.1672], ["Si", 0.3333, 0.5, 0.1672], ["Si", 0.5, 0.8333, 0.1672], ["Si", 0.5, 0.3333, 0.1672], ["Si", 0.6667, 0.6667, 0.1672], ["Si", 0.8333, 0.0, 0.1672], ["Si", 0.6667, 0.1667, 0.1672], ["Si", 0.8333, 0.5, 0.1672], ["Si", 0.0, 0.8333, 0.1672], ["Si", 0.0, 0.3333, 0.1672], ["C", 1.0, 0.5, 0.181], ["C", 0.1667, 0.8333, 0.181], ["C", 0.0, 0.0, 0.181], ["C", 0.1667, 0.3333, 0.181], ["C", 0.3333, 0.6667, 0.181], ["C", 0.3333, 0.1667, 0.181], ["C", 0.5, 0.5, 0.181], ["C", 0.6667, 0.8333, 0.181], ["C", 0.5, 1.0, 0.181], ["C", 0.6667, 0.3333, 0.181], ["C", 0.8333, 0.6667, 0.181], ["C", 0.8333, 0.1667, 0.181], ["Si", 1.0, 0.5, 0.2229], ["Si", 0.1667, 0.8333, 0.2229], ["Si", 0.0, 0.0, 0.2229], ["Si", 0.1667, 0.3333, 0.2229], ["Si", 0.3333, 0.6667, 0.2229], ["Si", 0.3333, 0.1667, 0.2229], ["Si", 0.5, 0.5, 0.2229], ["Si", 0.6667, 0.8333, 0.2229], ["Si", 0.5, 1.0, 0.2229], ["Si", 0.6667, 0.3333, 0.2229], ["Si", 0.8333, 0.6667, 0.2229], ["Si", 0.8333, 0.1667, 0.2229], ["C", 0.1667, 0.6667, 0.2368], ["C", 0.3333, 0.0, 0.2368], ["C", 0.1667, 0.1667, 0.2368], ["C", 0.3333, 0.5, 0.2368], ["C", 0.5, 0.8333, 0.2368], ["C", 0.5, 0.3333, 0.2368], ["C", 0.6667, 0.6667, 0.2368], ["C", 0.8333, 0.0, 0.2368], ["C", 0.6667, 0.1667, 0.2368], ["C", 0.8333, 0.5, 0.2368], ["C", 0.0, 0.8333, 0.2368], ["C", 0.0, 0.3333, 0.2368], ["H", 0.1667, 0.6667, 0.2605], ["H", 0.3333, 0.0, 0.2605], ["H", 0.1667, 0.1667, 0.2605], ["H", 0.3333, 0.5, 0.2605], ["H", 0.5, 0.8333, 0.2605], ["H", 0.5, 0.3333, 0.2605], ["H", 0.6667, 0.6667, 0.2605], ["H", 0.8333, 0.0, 0.2605], ["H", 0.6667, 0.1667, 0.2605], ["H", 0.8333, 0.5, 0.2605], ["H", 0.0, 0.8333, 0.2605], ["H", 0.0, 0.3333, 0.2605], ["O", 0.8489, 0.8543, 0.9093], ["Si", 0.4046, 0.3858, 0.7862], ["O", 0.4547, 0.6177, 0.916], ["O", 0.9917, 0.8996, 0.8604], ["Si", 0.2556, 0.0003, 0.6681], ["Al", 0.5296, 0.8879, 0.8325], ["Si", 0.2573, 0.124, 0.8212], ["N", 0.2117, 0.8426, 0.9607], ["Si", 0.9943, 0.972, 0.8915], ["N", 0.5104, 0.9266, 0.744], ["N", 0.1259, 0.3183, 0.6418], ["Si", 0.9725, 0.5598, 0.7846], ["O", 0.719, 0.061, 0.9017], ["Si", 0.8775, 0.1901, 0.8888], ["O", 0.8552, 0.6582, 0.646], ["O", 0.135, 0.0071, 0.9117], ["Si", 0.9806, 0.2713, 0.7168], ["Al", 0.0324, 0.6743, 0.6587], ["Al", 0.2558, 0.5042, 0.7178], ["Si", 0.5346, 0.9868, 0.8959], ["O", 0.5154, 0.4943, 0.8135], ["N", 0.6549, 0.8135, 0.9619], ["O", 0.7, 0.3821, 0.9635], ["N", 0.3161, 0.1408, 0.9603], ["N", 0.818, 0.2033, 0.734], ["O", 0.3849, 0.1077, 0.837], ["O", 0.9955, 0.673, 0.6952], ["O", 0.3464, 0.6728, 0.9634], ["Si", 0.1799, 0.4745, 0.6619], ["Al", 0.0138, 0.9905, 0.712], ["O", 0.5111, 0.7073, 0.8283], ["O", 0.8554, 0.8431, 0.6944], ["N", 0.3102, 0.6476, 0.6476], ["O", 0.4276, 0.9021, 0.8049], ["N", 0.2883, 0.9468, 0.7596], ["N", 0.9501, 0.3406, 0.9137], ["O", 0.2945, 0.4313, 0.6823], ["Al", 0.1996, 0.2919, 0.8764], ["N", 0.8924, 0.2647, 0.8532], ["O", 0.0669, 0.4214, 0.6916], ["N", 0.1161, 0.9666, 0.8074], ["N", 0.3326, 0.1736, 0.6489], ["Si", 0.9519, 0.9132, 0.8253], ["N", 0.1239, 0.3486, 0.7408], ["Al", 0.7519, 0.901, 0.675], ["O", 0.459, 0.5813, 0.7274], ["Si", 0.787, 0.2577, 0.7678], ["Al", 0.4959, 0.7659, 0.7253], ["Al", 0.4033, 0.8041, 0.6751], ["N", 0.3068, 0.6956, 0.7111], ["O", 0.9846, 0.9943, 0.9636], ["N", 0.1702, 0.6222, 0.9054], ["O", 0.9846, 0.0275, 0.6418], ["O", 0.1112, 0.5395, 0.7774], ["Si", 0.649, 0.6651, 0.8279], ["N", 0.5963, 0.8833, 0.6934], ["O", 0.529, 0.3244, 0.8777], ["O", 0.3417, 0.2179, 0.7921], ["Si", 0.7718, 0.5276, 0.9432], ["Si", 0.3558, 0.0105, 0.9466], ["O", 0.6934, 0.5642, 0.7131], ["O", 0.6514, 0.6143, 0.8615], ["O", 0.4814, 0.8569, 0.923], ["O", 0.022, 0.5158, 0.6421], ["Al", 0.1876, 0.1555, 0.9345], ["O", 0.4517, 0.3436, 0.6998], ["O", 0.6557, 0.5139, 0.9184], ["Al", 0.3131, 0.863, 0.7264], ["Si", 0.9852, 0.5124, 0.9015], ["Al", 0.4642, 0.4579, 0.925], ["Si", 0.8661, 0.1482, 0.8225], ["O", 0.2366, 0.2295, 0.8447], ["N", 0.8613, 0.4896, 0.8759], ["O", 0.1309, 0.3049, 0.9617], ["O", 0.6767, 0.3234, 0.834], ["O", 0.9433, 0.5222, 0.82], ["N", 0.2689, 0.4262, 0.7939], ["Si", 0.9921, 0.3263, 0.9486], ["Si", 0.5326, 0.2126, 0.854], ["O", 0.819, 0.6755, 0.9642], ["O", 0.4553, 0.8346, 0.871], ["N", 0.0134, 0.146, 0.8919], ["N", 0.1718, 0.8535, 0.6443], ["O", 0.4986, 0.0325, 0.9662], ["Si", 0.9806, 0.1669, 0.6571], ["Si", 0.1164, 0.9009, 0.772], ["O", 0.6855, 0.8238, 0.6414], ["O", 0.4832, 0.4842, 0.9634], ["O", 0.2959, 0.3176, 0.9121], ["O", 0.5031, 0.4128, 0.7572], ["Al", 0.8357, 0.6706, 0.6912], ["N", 0.8211, 0.1584, 0.6438], ["Si", 0.5322, 0.4748, 0.7241], ["O", 0.9609, 0.0721, 0.8267], ["Al", 0.8301, 0.8507, 0.946], ["O", 0.1646, 0.023, 0.693], ["O", 0.8308, 0.43, 0.7675], ["O", 0.3493, 0.9395, 0.6883], ["Al", 0.6487, 0.0561, 0.717], ["O", 0.8521, 0.1985, 0.9654], ["O", 0.5258, 0.014, 0.6415], ["Al", 0.1803, 0.6758, 0.9434], ["Si", 0.46, 0.9899, 0.7743], ["O", 0.2875, 0.4921, 0.8644], ["O", 0.0468, 0.4925, 0.9656], ["O", 0.57, 0.0972, 0.8678], ["Al", 0.6894, 0.4933, 0.878], ["O", 0.9285, 0.5768, 0.9296], ["N", 0.9226, 0.2576, 0.7913], ["O", 0.4186, 0.0336, 0.9132], ["O", 0.7018, 0.0203, 0.8242], ["Al", 0.3399, 0.6541, 0.8874], ["Si", 0.668, 0.1658, 0.6561], ["Si", 0.3818, 0.3426, 0.6678], ["O", 0.64, 0.1679, 0.6899], ["Al", 0.3617, 0.5218, 0.8276], ["O", 0.6133, 0.1563, 0.7765], ["Si", 0.1048, 0.3817, 0.7773], ["Si", 0.8483, 0.3976, 0.8439], ["N", 0.9615, 0.1281, 0.6941], ["Si", 0.5016, 0.7451, 0.9419], ["O", 0.015, 0.721, 0.775], ["O", 0.6701, 0.3066, 0.641], ["O", 0.4839, 0.467, 0.6436], ["O", 0.034, 0.9505, 0.7481], ["N", 0.8, 0.7764, 0.8122]]}, "definitions": "The barrier for holes is the channel's valence edge less the insulator's, and that for electrons is the insulator's conduction edge less the channel's. By our own rule, the glass's valence edge passes over one filled level for every 20 anions, which in oxides usually puts it 0.2 to 0.7 eV under the highest, and with nitrogen can put it further. Its conduction edge passes over up to as many empty levels that are spread over fewer than ten atoms.", "run_times": ["r²SCAN and HSE06 on the channel's crystal (8 atoms): 8 s on 16 vCPUs (Intel Xeon).", "melt, quench and vibrations of the glass with PET-MAD, 6 runs (123 atoms): 1,863 to 3,898 s each on 4 vCPUs (AMD EPYC).", "r²SCAN relaxation of the glass in the DFT code, 6 runs (123 atoms): 107 to 436 s each on 16 vCPUs (AMD EPYC, Intel Xeon).", "levels of the glass in the DFT code, once with HSE06 and twice with dielectric-dependent PBE0, 6 runs (123 atoms): 166 to 406 s each on 16 vCPUs (AMD EPYC, Intel Xeon).", "melt and quench of the insulator on the channel with PET-MAD, 10 runs (294 atoms): 638 to 1,647 s each on 16 vCPUs (AMD EPYC, Intel Xeon).", "r²SCAN relaxation of the stack in the DFT code, 10 runs (390 atoms): 145 to 636 s each on 16 vCPUs (AMD EPYC, Intel Xeon)."]}